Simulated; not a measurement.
{"formula": "Ba3AlO", "space_group": "Pm-3m", "property": "a calculation that gave no result", "of": {"calculation": "magnetocrystalline anisotropy", "settings": {"functional": "r2SCAN", "self-consistent": false}}, "method": {"name": "magnetocrystalline anisotropy, for the crystal as relaxed in r²SCAN+rVV10", "program": "dft"}, "caution": "The crystal's structure or ground state is in some doubt; see the notes after the results.", "structure": {"cell": {"a": 5.442}, "sites": [["Ba", "3c", 0, 0.5, 0.5], ["Al", "1a", 0, 0, 0], ["O", "1b", 0.5, 0.5, 0.5]], "relaxed_in": "r²SCAN+rVV10", "starting_structure": "a calculated one from the Alexandria database"}, "ground_state": {"method": "r²SCAN+rVV10", "program": "dft", "energy_above_hull_meV_per_atom": 17, "magnetic_order": "ferromagnetic"}, "notes_on_the_results": {"notes": ["No orbital moments are given, since the spins' response to spin–orbit coupling could not be solved. By its cubic symmetry the crystal has no anisotropy of second order.", "The remaining notes are on the crystal's structure and ground state.", "By learned potentials' estimate, a mixture with Ba₁₇Al₃O₇ (space group P4_2/ncm), which is not calculated here, lies about 5 meV per atom below the lowest calculated mixture of competing phases. That is too little for an estimate to count, so the energy above the hull may be too low. The estimate rests on a structure that a learned potential relaxed, and DFT didn't.", "DFT often gives a metal weak moments that the real one lacks, so this one's may not be real."]}, "run_times": {"this_calculation": ["r²SCAN single point with force-theorem magnetic anisotropy, stopped by an error (5 atoms, 256 k-points, spin-polarised): 10 s on 16 vCPUs (AMD EPYC)."]}}